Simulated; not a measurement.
{"formula": "La2Zr2O7", "space_group": "Cmc2_1", "property": "vacancy", "of": {"defect": "La vacancy", "charge": 0}, "method": {"name": "r²SCAN supercell, relaxed in a fixed cell", "program": "dft", "known_error": "In 25 pure metals the vacancy's energy was 0.3 eV from the measured one on average and up to 1.1 eV off, and five vacancies other than O's in compounds with a gap were 0.2 to 1.1 eV too low; no alloy or metallic compound was checked, and of magnetic compounds only two oxides, whose O vacancies were 0.3 and 0.9 eV too high."}, "notes": ["Those differ slightly, which adds to the error of any difference between the runs, and can by itself fail a check.", "Only the neutral defect was calculated, though in a crystal with a gap a charged one may cost less.", "An element's sites are numbered in the order in which the structure lists them.", "The remaining notes are on the crystal's structure and ground state.", "The gap in r²SCAN is typically 20 to 30% too narrow, by our tests."], "values": {"formation_energy_with_its_atom_put_in_its_element_eV": null, "element_as": null, "change_of_net_moment_muB": null}, "structure": {"cell": {"a": 4.087, "b": 27.558, "c": 5.79}, "sites": [["La", "4a", 0, 0.0566, 0], ["La", "4a", 0, 0.2161, 0.4416], ["Zr", "4a", 0, 0.3423, 0.4534], ["Zr", "4a", 0, 0.4461, 0.9679], ["O", "4a", 0, 0.0415, 0.4389], ["O", "4a", 0, 0.1483, 0.9399], ["O", "4a", 0, 0.2849, 0.6849], ["O", "4a", 0, 0.2898, 0.195], ["O", "4a", 0, 0.3901, 0.7405], ["O", "4a", 0, 0.4114, 0.2746], ["O", "4a", 0, 0.4861, 0.6374]], "relaxed_in": "r²SCAN", "starting_structure": "a guess, made by putting other elements into another crystal's structure, and relaxing or resizing it with learned potentials"}, "ground_state": {"method": "r²SCAN", "program": "dft", "energy_above_hull_meV_per_atom": 70, "magnetic_order": "none"}, "notes_on_the_results": {"notes": ["Its energy isn't settled. Of the 51 atoms over 5.0 Å away, it moves 11 by more than the 0.5 Å that is allowed. The largest such move is O's 0.67 Å, so the supercell may be too small for it, or the crystal unstable. The crystal itself has a lower form, into which the defect lets it relax. With the atom put back, the supercell of 88 atoms relaxes to 25 meV per atom under the crystal, or 2.22 eV in all. There O has moved furthest, by 0.67 Å, and to within 0.1 Å the space group is P2_1. In a supercell of 88 atoms that repeats every 10.0 Å, the calculation gave 13.20 eV for the vacancy on La1, against double hcp La (space group P6_3/mmc). The vacancy is set against the supercell relaxed without it, which lies 2.22 eV under the undistorted crystal. The cell's net moment changed by 1.00 μB. A lone vacancy's energy in this crystal may be very different, so nothing here counts as a value. A learned potential (PET-OMat) finds the crystal itself ready to distort, as DFT does, so DFT started from the undistorted crystal. There was no general search for other minima, and one may be lower. Eight further starting structures for DFT had a new bond between two of the vacancy's anions. One of those gave the lowest form. Its lead over the other forms may include the crystal's own gain.", "The remaining notes are on the crystal's structure and ground state.", "The crystal lies 70 meV per atom above another structure of this formula, a measured one (COD 2002248) in space group Fd-3m."]}, "run_times": {"this_property": ["The learned potential PET-OMat, relaxations of a supercell with a vacancy (87 atoms, 2 defect positions): 92 s on 16 vCPUs (Intel Xeon).", "r²SCAN relaxation in a fixed cell, 21 runs (9 k-points): from 91 s (88 atoms, 8 steps) to 6.7 min (87 atoms, spin-polarised, 18 steps) on 16 vCPUs (AMD EPYC), summing to 69 min.", "r²SCAN single point, 24 runs: from 51 s (88 atoms, 15 k-points) to 1.9 min (87 atoms, 9 k-points, spin-polarised) on 16 vCPUs (AMD EPYC), summing to 35 min.", "r²SCAN single point, 2 runs (22 atoms): 24 s (36 k-points) and 31 s (60 k-points) on 4 vCPUs (AMD EPYC).", "r²SCAN single point, 2 runs (87 atoms, 9 k-points, spin-polarised): 3.9 to 4.4 min each on 16 vCPUs (AMD EPYC).", "Together these used 31 vCPU-hours.", "Its runs, timed or not, include those on the perfect crystal, but not any shared ones behind its element's energy."]}}